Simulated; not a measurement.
{"formula": "Na6NiBr6Cl2", "space_group": "Fm-3m", "property": "altermagnetism and spin splitting", "method": {"name": "r²SCAN+U+rVV10 (U = 2.4 eV on Ni)", "program": "dft", "known_error": "Its classing of a given order agreed with a second analysis for all 137 antiferromagnets in our tests, so it is as sure as the calculated order and structure."}, "notes": ["The remaining notes are on the crystal's structure and ground state.", "In our tests on five chlorides and bromides, the gap in r²SCAN with a U was up to 1.5 eV too narrow.", "r²SCAN+U+rVV10 can choose the wrong magnetic order, or give one to a crystal that really has none."], "structure": {"cell": {"a": 11.476}, "sites": [["Na", "24d", 0, 0.25, 0.25], ["Ni", "4a", 0, 0, 0], ["Br", "24e", 0.2271, 0, 0], ["Cl", "8c", 0.25, 0.25, 0.25]], "relaxed_in": "r²SCAN+U+rVV10 (U = 2.4 eV on Ni)", "starting_structure": "a calculated one, made by putting other elements into a structure from the Materials Project or the Crystallography Open Database and relaxing it with the learned potential PET-OMat"}, "values": {"is_altermagnet": false, "largest_spin_moment_within_a_sphere_μB": 1.66}, "ground_state": {"method": "r²SCAN+U+rVV10", "program": "dft", "energy_above_hull_meV_per_atom": 24, "magnetic_order": "antiferromagnetic"}, "notes_on_the_results": {"notes": ["In the calculated order, spins are opposed in 2/3 of the Ni–Ni pairs at 8.11 Å and in none at 11.48 Å. The real crystal's pattern can be another.", "It isn't an altermagnet, since a translation takes one spin's atoms to the other's, which makes the two spins' bands the same at every k-point. None of the orders that were searched is one.", "The remaining notes are on the crystal's structure and ground state.", "The spins lie 8.1 Å or more apart and hardly couple, so they would be paramagnetic at all but the lowest temperatures."]}}